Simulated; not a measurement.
{"formula": "MgPd5Al", "space_group": "P4/mmm", "property": "orbital make-up of the electronic states", "method": {"name": "r²SCAN, with Löwdin's projections of the states", "program": "our DFT code", "known_error": "In our tests on 61 crystals, our DFT code and VASP agreed within 0.05 eV on a centre and 1 point on a share nine times in ten, but another choice of orbitals often changes a share by 10 to 60% of itself, and typically moves a centre by 0.1 eV, or by 0.3 for an early metal's d and 0.7 for a metal's p."}, "notes": ["Our DFT code projects the states on free atoms' orbitals, made orthogonal by Löwdin's method, and our own script averages over energy, so counts and shares are approximate.", "A shell's centre is the mean energy of the middle 80% of its filled states, over all its element's atoms, and its marks are the means around their 10% and 90% points. Its count includes its share of the bonds, so a formally empty shell has one too.", "Energies are from the Fermi level, and states are counted down to −12 eV, or −17 for Al 3p. A shell may have gaps between its marks, so its centre is a mean and needn't be a level. Weight in a distant band can pull a mark far out, and the centre too.", "Densities of states are of both spins, and are converged to about 5%, except beside narrow peaks and in dips. Those at the Fermi level are averaged over about 0.1 eV, so beside a steep edge they take in its tail.", "The rest of the states lies in shells that aren't named, such as most elements' outer s, or in no orbital, as between the atoms. Most metals' empty p shells aren't projected on, so their neighbours' counts and shares take in part of that weight."], "structure": {"cell": {"a": 4.05, "c": 6.696}, "sites": [["Mg", "1a", 0, 0, 0], ["Pd", "1c", 0.5, 0.5, 0], ["Pd", "4i", 0, 0.5, 0.2845], ["Al", "1d", 0.5, 0.5, 0.5]], "relaxed_in": "r²SCAN", "starting_structure": "a calculated one from the Alexandria database"}, "values": {"filled_shells": {"Pd 4d": {"electrons_per_atom": 9.5, "centre_eV": -2.53, "lower_mark_eV": -4.3, "upper_mark_eV": -0.8}, "Al 3p": {"electrons_per_atom": 1.9, "centre_eV": -3.33, "lower_mark_eV": -5.2, "upper_mark_eV": -0.5}}, "states_at_the_fermi_level_per_eV_per_atom": 0.43, "mean_states_per_eV_per_atom_in_ranges_from_the_fermi_level": {"−1.5 to 0 eV": 1.25, "−0.3 to 0 eV": 0.75, "0 to 0.3 eV": 0.34, "0 to 1.5 eV": 0.25}, "shares_at_the_fermi_level_percent": {"Pd 4d": 54, "Al 3p": 15, "the rest": 32}, "states_at_the_fermi_level_per_eV_per_atom_of_its_element": {"Pd 4d": 0.32, "Al 3p": 0.45}}, "ground_state": {"method": "r²SCAN", "program": "our DFT code", "energy_above_hull_meV_per_atom": 97, "magnetic_order": "none"}, "notes_on_the_results": {"notes": ["Within 1.5 eV of the Fermi level the density of states, per eV and atom and averaged over about 0.1 eV, is highest (2.43) at −1.30 eV. Within 1.5 eV of the Fermi level it is lowest (0.16) at +1.40 eV."]}, "run_times": {"this_property": ["Our DFT code, r²SCAN single point with density of states (7 atoms, 486 k-points, 2,560-point k-mesh for the density of states): 22 s on 4 vCPUs (AMD EPYC)."]}}